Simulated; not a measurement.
{"formula": "CdGaON", "space_group": "Pca2_1", "property": "point defect", "of": {"defect": "Ho on Cd's site"}, "method": {"name": "r²SCAN supercell at one k-point, searched from several starting structures in PBEsol, corrected for its size, and set against HSE06's band edges, with the 4f electrons of Ho held in the core, as many as Ho³⁺ has", "program": "VASP 6.6.1, with our DFT code for the band edges and the permittivity, and pydefect 0.10.1 for the correction", "known_error": "This sort of defect wasn't checked systematically, but donors' levels deeper than 0.1 eV were 0.4 eV from measured ones on average, and anion vacancies' 0.6 eV; any level at which the 4f shell of Ho gains or loses an electron is missing, and so is any charge that needs one; formation energies were 0.5 eV off for Schottky and Frenkel pairs, nearly all in halides, and a like calculation of neutral oxygen vacancies was 0.8 eV off."}, "notes": ["Charges from +1 to −1 were calculated, in a supercell of 64 atoms whose images lie 10.5 Å apart. There, at one mean-value k-point, away from Γ, VASP relaxed ten defect structures with PBEsol, and then, with r²SCAN, the best at each charge that the defect held. A relaxation stops, often at its first step in the second functional, once it is predicted to gain under 4 meV more in the first or 8 meV in the second, and that gain is counted. One that runs out of steps may have up to 50 meV left. The size correction (after Kumagai and Oba) uses a static permittivity of 10.1 to 12.8 by axis.", "Only the nearest neighbours are listed, so longer bonds may be left out.", "The remaining notes are on the crystal's structure and ground state.", "The gap of an oxide of Zn, Cd, In or tetravalent Sn in r²SCAN is often half the real one."], "caution": "Some of these results are doubtful; see the notes after them.", "structure": {"cell": {"a": 5.803, "b": 6.92, "c": 5.347}, "sites": [["Cd", "4a", 0.0711, 0.1448, 0], ["Ga", "4a", 0.0909, 0.6051, 0.0097], ["O", "4a", 0.0479, 0.1516, 0.4268], ["N", "4a", 0.1042, 0.5937, 0.3694]], "relaxed_in": "r²SCAN", "starting_structure": "a calculated one from the Open Quantum Materials Database"}, "values": {"host_band_gap_eV": 1.65, "stable_charges": [1, 0], "transition_levels": [{"charges": "+1/0", "above_valence_band_eV": 1.63, "below_conduction_band_eV": 0.02, "kind": "shallow donor"}], "formation_energy_with_fermi_level_at_valence_band_top_eV": {"+1": -0.38, "0": 1.25}, "formation_energy_with_fermi_level_in_mid_gap_eV": 0.44, "growth_for_these_energies": {"chemical_potentials_from_elements_at_0_K_eV": {"Ho": -6.38, "Cd": 0.0}, "in_equilibrium_with": ["the phases into which the crystal would decompose, in its place", "elemental Cd", "solid GaN from the Materials Project", "solid Ga₂O₃ from the Materials Project", "solid Ho₃Ga₅O₁₂ from the Materials Project"]}}, "ground_state": {"method": "r²SCAN", "program": "our DFT code", "energy_above_hull_meV_per_atom": 51, "magnetic_order": "none"}, "notes_on_the_results": {"notes": ["Aligned by the mean electrostatic potential, HSE06's valence-band top lies 0.55 eV below r²SCAN's, and its conduction-band bottom 0.23 eV above r²SCAN's, whose gap is 0.87 eV with the supercell's settings. Unless it is said below, a deep level stays put while those edges move, so its depth changes by that edge's shift.", "The level (+1/0) is shallow: no deeper state of its electron was found by a search that began in PBEsol, and a hydrogen-like model with a calculated band mass of 0.16 free-electron masses binds it by roughly 0.017 eV.", "At a charge of +1, it has 4 O at 2.14 to 2.61 Å and 1 N at 2.23 Å, where Cd had 1 N at 2.19 Å and 3 O at 2.20 to 2.29 Å.", "By these energies the crystal can't form from N₂ and O₂ at 1000 K and 1 bar (−1.03 eV for N and −1.10 eV for O), so, of the growths that its competing phases allow, the one that needs the least of those gases is taken, whether or not it is the best. These energies put the crystal 48 meV per atom above its competing phases of other formulas, so it is taken as level with them, which narrows the chemical potentials' range or fixes them.", "The 4f electrons of Ho are held in the core, so any band edge, level or trapping that they would bring is left out. At a charge of −1 the extra electrons spread widely from each of the search's usual starting structures that settled in PBEsol, whose conduction band lies too low. So four distorted starting structures were relaxed again at a k-point where that band lies 0.99 eV higher. None gave a settled structure with those electrons localised in the gap. A DX centre isn't ruled out.", "With the Fermi level less than 0.38 eV above the valence-band top its energy is below zero, so it would form until it had pushed the Fermi level back."]}, "run_times": {"this_property": ["Our DFT code, r²SCAN single point (16 atoms, 48 k-points): 13 s on 4 vCPUs (Intel Xeon 6975P-C).", "Our DFT code, HSE06 single point (16 atoms, 90 k-points): 99 s on 16 vCPUs (AMD EPYC).", "Our DFT code, r²SCAN single point with band energies (16 atoms, 108 k-points, bands at 4 k-points): 3 s on one H100 GPU.", "Our DFT code, r²SCAN DFPT Γ-point phonons, permittivity and Born charges with their ground state (16 atoms, 120 k-points, 1,188-point k-mesh for the density and further k-points of its own for the field's response): 8.2 min on 16 vCPUs (AMD EPYC).", "pydefect, finite-size charge corrections, 9 runs: 2 to 3 s each on 4 vCPUs, summing to 24 s.", "Its runs, timed or not, include those on the perfect crystal, and any on an element, but not those behind its hull of competing phases."]}}